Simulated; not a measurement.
{"formula": "Ta", "space_group": "P6_3/mmc", "property": "plasma frequency and Fermi velocity", "method": {"name": "r²SCAN", "program": "The DFT code and BoltzTraP2 26.3.1", "known_error": "In our tests on 28 metals, its plasma frequencies missed the measured ones by 13% in the median and were mostly too high, most of all in the magnets Fe and FeSn, at 1.7 and 2.6 times the measured."}, "notes": ["BoltzTraP2 interpolated the bands from 1254 irreducible k-points. The sums over the Fermi surface are at 300 K, without spin–orbit coupling. The plasma frequency is Drude's, unscreened. All electrons are taken to have one mean free path λ, which isn't calculated. Correlations that make electrons heavier are left out."], "caution": "The crystal's structure or ground state is in some doubt; see the notes after the results.", "values": {"plasma_frequency_eV": 2.67, "rms_fermi_velocity_1e5_m_per_s": 3.31, "resistivity_times_mean_free_path_1e-16_ohm_m2": 27.5, "lowest_plasma_frequency_eV": 2.36, "highest_plasma_frequency_eV": 2.82, "resistivity_times_mean_free_path_along_best_axis_1e-16_ohm_m2": 25.0, "resistivity_times_mean_free_path_along_worst_axis_1e-16_ohm_m2": 34.7}, "measured": ["Measured on Ta (Im-3m): plasma energy 6.2 eV."], "structure": {"cell": {"a": 5.446, "c": 8.67}, "sites": [["Ta", "2a", 0, 0, 0], ["Ta", "4f", "1/3", "2/3", 0.0621], ["Ta", "6h", 0.8294, 0.6588, 0.25]], "relaxed_in": "r²SCAN", "starting_structure": "a calculated one from the Open Quantum Materials Database"}, "ground_state": {"method": "r²SCAN", "program": "dft", "energy_above_hull_meV_per_atom": 96, "magnetic_order": "none"}, "notes_on_the_results": {"notes": ["The plasma frequency is 2.82 eV in the ab plane and 2.36 along c, with a root mean square of 2.67. On their own k-mesh, these sums have 0.46 states per eV and atom at the Fermi level.", "The resistivity times λ is 25.0 × 10⁻¹⁶ Ω m² in the ab plane and 34.7 along c, with a harmonic mean of 27.5.", "The remaining notes are on the crystal's structure and ground state.", "The crystal lies 96 meV per atom above another structure of this formula, a measured one (COD 2105715) in space group P-42_1m."]}, "run_times": {"this_property": ["r²SCAN single point with band energies (12 atoms, 245 k-points, bands at 48 k-points): 28 s on 4 vCPUs (Intel Xeon).", "r²SCAN single point with band energies, 9 runs (12 atoms, 245 k-points): from 6 s (bands at 198 k-points) to 37 s (bands at 627 k-points) on 16 vCPUs, summing to 2.7 min.", "BoltzTraP2, band interpolation and Boltzmann transport, 5 runs (12 atoms): from 4 s (11 bands, 48 irreducible k-points) to 15 s (10 bands, 1,254 irreducible k-points) on 4 vCPUs (AMD EPYC), summing to 34 s.", "Together these used 47 vCPU-minutes."]}}